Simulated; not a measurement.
{"fragment": "CO", "formula": "CO", "covered_by": "I*, 6 in the cell, or 5.6 a nm²", "face": "RuAl(100)", "about": "Part of a network of reactions for the thermal atomic layer deposition of RuAl on itself. The slab was cut from the crystal at rev-vdW-DF2's lattice (a = 2.993 Å), and is 8.8 Å thick, with its lowest 57% of atoms held and Al outermost. In rev-vdW-DF2 it had the lowest surface energy of 8 endings of 5 low-index faces that aren't polar, each in its smallest cell, at chemical potentials midway between those of the film's equilibria with its two neighbouring solids. In rev-vdW-DF2's tests of this slab with Cl, CO and an adatom, a finer k-mesh than the energies' moved an energy of adsorption by up to 0.02 eV (0.9%), a wider cell (where the site was the same) by 0.02 eV (0.9%), and more held layers by 0.02 eV (1.2%), where the percentages are of those energies' mean size.", "method": "Plane-wave PAW DFT in our DFT code. rev-vdW-DF2 made the structures and vibrations, from starts that learned potentials proposed, and r²SCAN+rVV10, optB88-vdW and RPBE are single points on those structures. optB88-vdW is close kin to rev-vdW-DF2, so their agreement shows little. RPBE has no dispersion, so it binds large fragments too weakly, to the slab and to each other. A star marks what is adsorbed. Energies are electronic, with no zero-point energy unless they say so. PET-MAD ran with D3 dispersion. The slab is Al48Ru36, with its lowest 48 atoms held, in a cell of 1.07 nm² by 25 Å, with a dipole correction. Its k-mesh is 2×2 shifted for structures and 3×3 for energies, which are extrapolated from a Gaussian smearing of 0.2 eV. Each energy had a search for lower electronic states. rev-vdW-DF2's also tested for a magnet, and the other methods have spin only where it found one. In a bond or a structure the slab's atoms are marked (s) and the layer's (l), and z is from the slab's highest atom under the layer alone. Atoms count as bonded within 1.22 times the sum of their covalent radii plus 0.1 Å, and hollows of different stacking aren't told apart. Wavenumbers are with the slab held still, so by the reduced mass the stretch of a bond to one of its atoms is too low, by up to about half where that atom is much the lighter. The layer is held still too, so the stretch of a heavy atom's bond to one of its light atoms can be several times too low. The layer's copies are spectators, and whatever the equation names is added to them. Every structure has that same count, which stay whole on the slab but are arranged anew, and its energy is taken against the layer alone, as its own search arranged it, which needn't be the lowest way. What is added can squeeze the spectators into the rest of a small cell, which can cost more than on a wide face at this coverage. Only a metal atom that is added, bare or in a complex, may bond to spectators, and not if one of its ligands is their like. Any other bond to one counts as another species, and so as another step. Whether such a layer would form, or last at a process's temperature, isn't tested here.", "the_layer_alone_in_rev-vdW-DF2": {"copies_by_their_bonds": {"I to 2 Al": 6}}, "known_errors": ["Against 9 binding energies of H, O and small molecules on Ru, Rh and Ir, derived from measurements, the mean absolute error was 0.33 eV (29% of the mean size) in rev-vdW-DF2, 0.49 (43%) in r²SCAN+rVV10, 0.33 (29%) in optB88-vdW and 0.29 (25%) in RPBE. In rev-vdW-DF2, all of them were too strong. RPBE's error is mostly that of NH₃ and two alkanes, which it binds too weakly or not at all. In rev-vdW-DF2, 7 differences between them of over 0.2 eV (0.61 on average) were 25% off, and 100% had the right sign. So rev-vdW-DF2 missed our pass mark (0.2 eV and 25%, with differences under 50% off and 85% right in sign). Trends between faces are barely tested. No measured case had a halogen, a precursor or a large ligand, or was on Mo or a compound.", "That check is of clean faces. Among spectators only two values were checked, water's binding among O on Ru and CO's barrier to burning among O on Rh (with 0.44 of a layer, against the measured 0.5), and the mean absolute error was 0.18 eV (20% of the mean size) in rev-vdW-DF2, 0.33 (37%) in r²SCAN+rVV10, 0.18 (21%) in optB88-vdW and 0.27 (30%) in RPBE. These are too few for a pass.", "A lower arrangement may exist. A fragment that is no step's reactant has seldom had such a start.", "Of 161 random states and tops on covered faces, a search twice as long from another seed found one lower by over 0.1 eV for 29 (18%), by 1.12 eV at most, and only a higher one for 25. It found one for 1 of the 2 that had none.", "In 14 random cases with no spin in the narrower cells, VASP's r²SCAN+rVV10 gave the saddles' heights over their two ends within 0.008 eV of this program's on average (1.0% of their mean size), and 0.04 eV at worst."], "search": "The learned potential PET-MAD relaxed 68 starts, and then 32 changes to the lowest. One more had DFT's state on the clean face, held while the spectators settled. Some were set aside, as it bonded to a spectator (2 starts). Another learned potential relaxed the lowest again. DFT relaxed 5 of the proposed structures.", "reaction": "CO(g) → CO*", "its_energy_eV": {"covered": {"rev-vdW-DF2": -1.03, "r²SCAN+rVV10": -1.18, "optB88-vdW": -1.02, "RPBE": -0.44, "range": "0.74 eV, 81% of their mean size (0.16 eV without RPBE)", "signs": "agree"}, "clean": {"rev-vdW-DF2": -0.86, "r²SCAN+rVV10": -0.86, "optB88-vdW": -0.88, "RPBE": -0.59}}, "rise_from_the_clean_face_eV": {"rev-vdW-DF2": -0.18, "r²SCAN+rVV10": -0.32, "optB88-vdW": -0.15, "RPBE": 0.15, "range": "0.47 eV, 235% of their mean size (0.17 eV without RPBE)", "signs": "differ, but only by RPBE's"}, "in_rev-vdW-DF2": {"bonded": "C to 1 Ru", "bonded_on_the_clean_face": "C to 1 Al", "bonds_to_the_slab_Å": {"C1–Ru(s)": [1.85]}, "own_bonds_Å": {"C1–O2": 1.18}, "bader_charge_e": -0.54, "bader_charges_e": {"C1": 0.58, "O2": -1.12}, "work_function_eV": {"the_layer_alone": 4.94, "with_it": 4.97}, "wavenumbers_cm-1": "128 137 444 453 478 1865", "to_the_nearest_spectators_Å": ["O2–I(l) 3.59", "O2–I(l) 3.59", "O2–I(l) 3.69"], "structure_Å": "C1 0.00 0.00 1.23; O2 0.00 0.00 2.40; Ru(s) 0.01 -0.01 -0.62; I(l) -0.46 -3.56 2.45; I(l) 3.11 1.79 2.45; I(l) -1.51 3.37 2.41"}, "notes_on_the_results": {"doubts": ["CO*, with the layer, moves an atom of the slab by about 0.83 Å, so it doesn't simply lie on the face as that was cut."]}, "run_times": ["a search for a fragment's layers with the learned potential PET-MAD (96 atoms): 1,724 s on 16 vCPUs (AMD EPYC).", "anneals by molecular dynamics, and relaxations with a learned potential, and not DFT (90 atoms): 68 s on one shared H100.", "relaxations with a learned potential, and not DFT, 2 runs (90 to 92 atoms): 2 s each on one shared H100.", "rev-vdW-DF2 relaxation of a slab in our DFT code, 10 runs (90 to 92 atoms): 53 to 190 s each on 16 vCPUs (AMD EPYC, Intel Xeon).", "rev-vdW-DF2 single point on a slab in our DFT code, with a search for lower electronic states, 3 runs (90 to 92 atoms): 25 to 1,568 s each on 16 vCPUs (AMD EPYC, Intel Xeon).", "a search for a fragment's poses with the learned potential PET-MAD (86 atoms): 110 s on 16 vCPUs (AMD EPYC).", "a search for a fragment's poses among spectators with the learned potential PET-MAD (92 atoms): 199 s on 16 vCPUs (AMD EPYC).", "a search for spectators' places around a held fragment with the learned potential PET-MAD (92 atoms): 105 s on 16 vCPUs (Intel Xeon).", "r²SCAN+rVV10 single point on a slab in our DFT code, with a search for lower electronic states, 2 runs (90 to 92 atoms): 180 to 262 s each on 16 vCPUs (AMD EPYC, Intel Xeon).", "optB88-vdW single point on a slab in our DFT code, with a search for lower electronic states, 2 runs (90 to 92 atoms): 48 to 50 s each on 16 vCPUs (AMD EPYC).", "RPBE single point on a slab in our DFT code, with a search for lower electronic states, 2 runs (90 to 92 atoms): 33 to 51 s each on 16 vCPUs (AMD EPYC, Intel Xeon).", "rev-vdW-DF2 force constants of an adsorbate by finite differences in our DFT code (92 atoms): 544 s on 16 vCPUs (Intel Xeon)."]}